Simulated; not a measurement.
{"formula": "Au3Ga2Te4", "space_group": "C2/c", "property": "Bader charges", "method": {"name": "r²SCAN+rVV10, with Bader's analysis of the density", "program": "our DFT code", "known_error": "In our tests on over 100 crystals, our DFT code's and VASP's mean charges of an element differed by 0.01 e in the median, and by about 0.3 e at most, in perchlorates, where our DFT code's match a calculation with all the electrons."}, "notes": ["Sites are numbered by element in the order of the structure's list, and are given only where an element's atoms differ by 0.05 e or more.", "A Bader charge is not an oxidation state: in a salt it's usually smaller, and in an alloy it also counts how the atoms share the space.", "Our own script averages the atoms' charges, and gives any maximum of the density on a bond between two like atoms of a non-metal or metalloid to those atoms.", "Electrons between the atoms, as in an electride, count as an atom's unless the density has a maximum there.", "The values leave out spin–orbit coupling."], "values": {"mean_charges_e": {"Au": -0.3, "Ga": 0.73, "Te": -0.14}, "charges_of_unlike_sites_e": {"Au1": -0.48, "Au2": -0.21, "Te1": -0.01, "Te2": -0.27}, "mean_basin_volumes_Å3": {"Au": 25.4, "Ga": 16.2, "Te": 37.8}}, "structure": {"cell": {"a": 10.911, "b": 13.386, "c": 7.186, "beta": 95.99}, "sites": [["Au", "4e", 0, 0.0716, 0.25], ["Au", "8f", 0.2152, 0.1815, 0.2638], ["Ga", "8f", 0.1607, 0.0519, 0.7052], ["Te", "8f", 0.084, 0.2232, 0.5448], ["Te", "8f", 0.1883, 0.435, 0.981]], "relaxed_in": "r²SCAN+rVV10", "starting_structure": "a calculated one from the Alexandria database"}, "ground_state": {"method": "r²SCAN+rVV10", "program": "our DFT code", "energy_above_hull_meV_per_atom": 106, "magnetic_order": "none"}, "run_times": {"this_property": ["Our DFT code, r²SCAN+rVV10 single point with Bader charges (18 atoms, 192 k-points): 30 s on 16 vCPUs (AMD EPYC)."]}}